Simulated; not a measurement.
{"material": "amorphous SiO₂/largely crystalline HfO₂ with an oxide layer of Zr, at 10.9×10¹⁴ cations/cm²", "family": "thinner and thicker dipole layers between amorphous silica and largely crystalline hafnia", "design": {"dopant": "Zr", "codopant": null, "share": 50, "cations": 12}, "added_cations_1e14_per_cm2": {"Zr": 10.88}, "method": "Learned potentials made this structure. NEP89 quenched the two films, and PET-MAD relaxed them, and then, with every mass set to 25 u, melted the middle of the stack at 5000 K, held it at 3200 K for 4.5 ps, cooled it to 1400 K in 9 ps and then to 100 K, and relaxed it. r²SCAN at 500 eV (PAW, Γ point, dipole correction) then relaxed it for up to 12 steps, towards 0.12 eV/Å. Atoms tagged 0 stayed where the potentials put them, and those tagged 2 moved as one body. The undoped stacks' and crystalline oxides' values were calculated beforehand in the DFT code, with the same PAW files. A threshold shift is the vacuum step of a blank, which is the same stack with a layer of HfO₂, less this stack's. The blank's layer has as many cations as this one. What HSE06 adds to the blank is taken from a blank with eight. No cell was tested for whether bonds still join the silica to the hafnia.", "check_against_measurements": "At this dose the method failed its check. With La, Al and Y, mean shifts from the blank were 0.37 V off, where predicting no shift gives 0.29, though the three came out in the measured order. From the stack with no layer, which wasn't the check's zero, they were 0.20 V off. The measured values were interpolated or scaled from other doses, and the other elements and quantities are unchecked at this one. No measured shift was compared for Zr.", "limits": "There is no silicon channel, gate metal or fixed charge, and the layer was put at the interface by hand. The potentials have no explicit long-range electrostatics. PET-MAD's energies favour large dipoles more than r²SCAN's do, so it probably exaggerates differences between layers. The slab's free faces can set its gap. The melt's height is fixed by an assumed volume for each oxide, which the added thickness mostly repeats.", "note": "This is one small glass. Its step scatters from glass to glass by 0.6 to 1.2 V, depending on the layer, so only the mean of many is a prediction. A state's shares are as the DFT code divides it among the atoms, and another division would give other shares.", "zero_of_the_shifts": "The blank only adds HfO₂ to HfO₂, which should shift nothing, yet its vacuum step lies 0.41 ± 0.05 V from that of the stack with no layer, for an unknown cause. So the zero of these shifts is unsure by about that much, and those from the blank were mostly more negative than the measured ones. This layer's mean shift is negative from the blank and positive from the stack with no layer, so the calculation doesn't show which way it moves a threshold.", "threshold_shift_of_all_cells_V": {"mean": -0.118, "standard_error": 0.066, "cells": 128, "mean_from_the_stack_with_no_layer": 0.292}, "r2SCAN": {"vacuum_step_hafnia_less_silica_eV": -2.169, "slab_gap_eV": 3.697, "highest_filled_state_shares": {"O": 0.95, "Si": 0.04, "Hf": 0.0, "Zr": 0.0}, "lowest_empty_state_shares": {"O": 0.37, "Si": 0.0, "Hf": 0.14, "Zr": 0.49}, "threshold_shift_V": 0.177, "largest_force_left_eV_per_angstrom": 0.393, "dopants": {"Zr": {"effective_coordination_number": 5.38, "oxygen_bond_angstrom": 2.095, "share_of_its_oxygens_on_Si": 0.37, "share_of_its_oxygens_on_Hf": 0.47}}, "Si_O_Si_bridges": 41, "oxygens_on_one_Si": 15, "O_O_bonds": 0}, "structure_from_the_learned_potentials": {"cell_angstrom": [10.5, 10.5, 31.0], "elements": "O O Si O Si Si Si O O O O Si O O O O O O O Si O Si O Si O Si Si O O Si O Si O O O O O Si O O Si O Si Si O O Si O O O O Si Si O O O Si O Si O O O O O O O O Si O Si Si O Hf O O Hf O Hf O O Hf O Hf O O O O O Hf Hf O O Hf O O O O Hf O O Hf O O O O O O O Hf Hf O O O O Hf O Hf O Hf Hf O O Hf Hf Hf O O Hf O O Hf O Hf O O O O Hf O Hf O O O O O O O Zr Zr Zr O O Zr O O Zr Zr O Zr O O O Zr O Zr O O O Zr O O Zr O O O O O O Zr O", "tags": "011100011011011010010101011011011011110001000101111110110001100010011101221111111222212112211211212112111122122121222221122211212222211122112121111111111111111111111111111111111111", "positions_angstrom": [[1.367, 3.552, 9.177], [1.994, 6.246, 13.704], [6.892, 4.886, 9.611], [3.514, 3.391, 11.248], [2.68, 0.043, 7.382], [1.785, 3.06, 7.681], [7.221, 2.867, 6.066], [3.148, 1.674, 19.979], [8.871, 8.974, 11.087], [1.906, 1.447, 7.614], [5.999, 9.263, 11.398], [4.47, 9.178, 11.97], [5.672, 4.278, 8.769], [3.622, 0.075, 12.101], [7.506, 4.821, 12.66], [3.459, 10.0, 8.728], [1.203, 4.489, 11.65], [0.466, 3.497, 6.756], [2.461, 7.602, 8.707], [2.971, 7.793, 18.087], [6.526, 1.433, 5.664], [1.293, 3.58, 15.677], [8.234, 2.994, 7.418], [7.418, 9.758, 10.777], [9.153, 5.465, 6.688], [6.238, 5.807, 12.298], [9.003, 1.168, 12.153], [6.089, 9.77, 6.898], [7.558, 0.664, 11.594], [5.87, 2.418, 14.902], [8.081, 5.749, 9.006], [10.356, 9.704, 10.858], [7.74, 3.684, 10.266], [5.876, 3.805, 6.278], [9.38, 0.641, 13.627], [1.073, 9.66, 11.948], [4.868, 5.034, 12.763], [1.909, 3.262, 10.838], [10.291, 7.312, 8.001], [7.688, 7.738, 7.476], [4.943, 3.433, 7.589], [7.234, 2.842, 14.202], [8.811, 6.591, 7.809], [9.366, 3.856, 6.536], [3.839, 0.305, 6.234], [3.707, 8.298, 10.843], [5.399, 0.698, 6.631], [1.667, 1.786, 11.548], [10.02, 5.177, 13.585], [7.844, 5.674, 15.568], [4.33, 8.406, 13.375], [1.066, 4.983, 13.204], [7.509, 3.411, 11.827], [5.242, 8.067, 8.688], [6.186, 5.885, 10.692], [8.262, 7.893, 17.754], [3.756, 8.474, 9.26], [8.5, 3.417, 5.146], [6.584, 8.789, 8.066], [4.572, 2.669, 13.907], [5.426, 6.152, 18.177], [1.533, 9.385, 7.085], [3.312, 3.668, 7.379], [7.314, 9.8, 9.115], [6.131, 0.879, 15.532], [0.505, 9.265, 9.478], [5.182, 1.82, 7.821], [2.039, 0.426, 12.428], [8.915, 2.766, 12.314], [4.64, 3.443, 12.425], [1.046, 8.33, 8.264], [9.944, 0.774, 10.901], [8.308, 9.69, 24.32], [4.81, 0.626, 25.847], [6.647, 1.564, 20.089], [1.329, 0.31, 20.3], [3.144, 9.157, 15.66], [6.541, 2.839, 21.756], [8.305, 9.444, 22.006], [4.705, 6.937, 21.584], [10.108, 2.879, 21.759], [10.055, 5.558, 24.038], [1.303, 4.439, 24.324], [3.058, 0.302, 24.035], [3.056, 5.55, 24.029], [6.554, 4.321, 20.332], [10.058, 0.307, 24.027], [1.135, 3.566, 18.637], [1.15, 5.482, 19.85], [6.557, 7.026, 25.42], [1.305, 0.624, 25.848], [8.296, 6.89, 22.132], [4.823, 0.309, 20.362], [1.303, 3.066, 25.798], [4.924, 9.455, 22.114], [1.338, 1.647, 21.797], [4.802, 3.068, 25.802], [8.269, 5.49, 20.679], [3.055, 3.024, 23.842], [9.677, 6.938, 20.011], [8.336, 0.355, 20.378], [8.304, 5.878, 25.854], [4.333, 8.743, 18.212], [1.286, 4.092, 22.272], [1.297, 6.907, 21.486], [2.699, 3.991, 16.433], [10.056, 8.281, 23.841], [6.556, 8.279, 23.837], [6.541, 8.109, 21.729], [10.057, 7.028, 25.426], [4.807, 5.876, 25.843], [2.93, 4.546, 20.425], [10.058, 3.031, 23.84], [8.328, 1.674, 21.94], [3.058, 7.023, 25.416], [3.057, 8.275, 23.833], [10.058, 1.774, 25.422], [6.558, 0.307, 24.03], [6.558, 1.772, 25.425], [3.019, 2.975, 21.748], [8.273, 4.164, 22.239], [8.308, 0.624, 25.848], [1.307, 9.689, 24.319], [3.057, 1.773, 25.426], [10.049, 8.097, 21.701], [4.8, 4.172, 22.15], [8.306, 8.32, 25.793], [2.983, 8.079, 21.634], [4.806, 8.318, 25.791], [8.309, 3.066, 25.795], [4.806, 4.435, 24.323], [6.558, 5.554, 24.032], [8.307, 4.441, 24.325], [1.216, 9.398, 22.142], [1.224, 0.903, 18.345], [8.322, 3.368, 18.55], [1.309, 8.318, 25.792], [4.808, 9.689, 24.319], [8.295, 0.628, 18.262], [6.388, 7.966, 18.388], [1.309, 5.877, 25.849], [9.987, 1.594, 20.063], [6.552, 3.028, 23.844], [4.809, 1.659, 21.855], [8.036, 8.954, 14.725], [5.02, 6.222, 15.198], [6.035, 8.554, 16.409], [8.76, 4.183, 14.784], [1.616, 0.053, 15.993], [8.634, 0.167, 15.382], [4.384, 3.796, 18.504], [3.115, 6.737, 16.824], [10.02, 2.374, 17.948], [6.591, 7.142, 13.061], [3.047, 9.649, 20.36], [6.955, 2.121, 17.893], [4.799, 5.37, 20.158], [10.002, 4.429, 20.429], [6.959, 7.35, 14.985], [2.99, 6.948, 19.515], [0.972, 2.07, 16.221], [8.603, 2.162, 16.297], [4.746, 10.167, 16.604], [5.991, 2.829, 11.792], [2.776, 2.486, 18.095], [1.577, 3.693, 14.1], [5.27, 0.722, 18.264], [5.737, 3.3, 16.296], [10.187, 8.059, 18.257], [6.77, 6.844, 20.099], [1.684, 8.785, 17.883], [3.376, 7.298, 14.703], [10.206, 9.878, 16.343], [10.141, 9.444, 19.992], [10.371, 4.219, 16.137], [6.524, 9.392, 20.006], [3.298, 1.105, 16.62], [1.801, 0.498, 14.034], [4.501, 4.998, 16.796], [0.677, 6.372, 18.14]]}, "structure_after_r2SCAN": {"cell_angstrom": [10.5, 10.5, 31.0], "elements": "O O Si O Si Si Si O O O O Si O O O O O O O Si O Si O Si O Si Si O O Si O Si O O O O O Si O O Si O Si Si O O Si O O O O Si Si O O O Si O Si O O O O O O O O Si O Si Si O Hf O O Hf O Hf O O Hf O Hf O O O O O Hf Hf O O Hf O O O O Hf O O Hf O O O O O O O Hf Hf O O O O Hf O Hf O Hf Hf O O Hf Hf Hf O O Hf O O Hf O Hf O O O O Hf O Hf O O O O O O O Zr Zr Zr O O Zr O O Zr Zr O Zr O O O Zr O Zr O O O Zr O O Zr O O O O O O Zr O", "tags": "011100011011011010010101011011011011110001000101111110110001100010011101221111111222212112211211212112111122122121222221122211212222211122112121111111111111111111111111111111111111", "positions_angstrom": [[1.367, 3.552, 9.177], [1.782, 6.565, 13.451], [6.902, 4.865, 9.606], [3.336, 3.598, 11.037], [2.68, 0.043, 7.382], [1.785, 3.06, 7.681], [7.221, 2.867, 6.066], [2.766, 1.896, 19.697], [8.826, 9.25, 11.131], [1.906, 1.447, 7.614], [5.959, 9.666, 11.425], [4.438, 9.433, 11.956], [5.672, 4.278, 8.769], [3.501, 0.273, 12.078], [7.236, 4.849, 12.687], [3.459, 10.0, 8.728], [1.03, 4.718, 11.493], [0.466, 3.497, 6.756], [2.461, 7.602, 8.707], [2.588, 8.027, 17.816], [6.526, 1.433, 5.664], [0.976, 3.876, 15.488], [8.234, 2.994, 7.418], [7.39, 10.02, 10.744], [9.153, 5.465, 6.688], [6.086, 5.908, 12.144], [9.113, 1.442, 11.92], [6.089, 9.77, 6.898], [7.613, 1.026, 11.367], [5.653, 2.637, 14.564], [8.081, 5.749, 9.006], [10.334, 9.87, 10.784], [7.681, 3.708, 10.378], [5.876, 3.805, 6.278], [9.409, 0.748, 13.347], [1.009, 9.864, 11.912], [4.659, 5.229, 12.557], [1.746, 3.433, 10.79], [10.291, 7.312, 8.001], [7.688, 7.738, 7.476], [4.943, 3.433, 7.589], [7.033, 2.632, 13.678], [8.811, 6.591, 7.809], [9.366, 3.856, 6.536], [3.839, 0.305, 6.234], [3.761, 8.426, 10.868], [5.399, 0.698, 6.631], [1.523, 2.027, 11.622], [9.801, 5.52, 13.387], [7.565, 6.042, 15.247], [4.384, 8.73, 13.423], [0.844, 5.286, 13.007], [7.306, 3.324, 11.932], [5.242, 8.067, 8.688], [6.151, 5.944, 10.559], [7.822, 8.218, 17.428], [3.756, 8.474, 9.26], [8.5, 3.417, 5.146], [6.584, 8.789, 8.066], [4.304, 2.891, 13.681], [5.024, 6.336, 17.943], [1.533, 9.385, 7.085], [3.312, 3.668, 7.379], [7.314, 9.8, 9.115], [5.771, 1.232, 15.435], [0.505, 9.265, 9.478], [5.182, 1.82, 7.821], [1.928, 0.643, 12.425], [8.943, 3.0, 12.282], [4.427, 3.65, 12.2], [1.046, 8.33, 8.264], [9.991, 0.962, 10.643], [7.895, 10.001, 23.994], [4.397, 0.937, 25.521], [6.215, 1.862, 19.803], [0.918, 0.589, 20.02], [2.759, 9.386, 15.482], [6.144, 3.131, 21.439], [7.899, 9.756, 21.71], [4.272, 7.255, 21.349], [9.707, 3.201, 21.428], [9.643, 5.869, 23.712], [0.891, 4.75, 23.998], [2.645, 0.613, 23.709], [2.644, 5.86, 23.703], [6.144, 4.625, 20.055], [9.645, 0.618, 23.701], [0.699, 3.815, 18.406], [0.823, 5.672, 19.52], [6.145, 7.336, 25.094], [0.893, 0.935, 25.522], [7.877, 7.182, 21.856], [4.441, 0.567, 20.065], [0.891, 3.377, 25.472], [4.556, 9.782, 21.793], [0.944, 1.958, 21.502], [4.39, 3.379, 25.476], [7.851, 5.798, 20.37], [2.643, 3.335, 23.516], [9.12, 7.319, 19.687], [7.927, 0.68, 20.042], [7.892, 6.189, 25.528], [3.939, 8.97, 17.994], [0.945, 4.434, 21.874], [0.841, 7.196, 21.144], [2.376, 4.278, 16.283], [9.644, 8.592, 23.515], [6.144, 8.59, 23.511], [6.164, 8.436, 21.433], [9.645, 7.339, 25.1], [4.394, 6.187, 25.517], [2.667, 4.656, 19.855], [9.645, 3.342, 23.514], [7.921, 1.988, 21.621], [2.645, 7.334, 25.09], [2.644, 8.586, 23.507], [9.646, 2.085, 25.096], [6.146, 0.618, 23.704], [6.145, 2.083, 25.099], [2.641, 3.234, 21.408], [7.873, 4.469, 21.923], [7.896, 0.935, 25.522], [0.894, 10.0, 23.993], [2.645, 2.084, 25.1], [9.609, 8.39, 21.372], [4.352, 4.509, 21.836], [7.894, 8.631, 25.467], [2.514, 8.355, 21.323], [4.394, 8.628, 25.465], [7.896, 3.377, 25.469], [4.394, 4.746, 23.997], [6.145, 5.865, 23.706], [7.895, 4.752, 23.999], [0.787, 9.69, 21.825], [0.82, 1.15, 18.069], [7.859, 3.705, 18.195], [0.897, 8.629, 25.466], [4.396, 10.0, 23.993], [7.935, 1.045, 17.985], [5.971, 8.216, 18.106], [0.896, 6.188, 25.523], [9.597, 1.91, 19.786], [6.139, 3.338, 23.518], [4.405, 1.971, 21.558], [7.492, 9.424, 14.42], [4.728, 6.425, 14.951], [5.552, 8.716, 16.147], [8.485, 4.526, 14.517], [1.244, 0.277, 15.928], [8.355, 0.541, 14.99], [4.347, 3.655, 17.949], [2.784, 6.964, 16.57], [9.547, 2.668, 17.654], [6.448, 7.304, 12.769], [2.631, 9.916, 20.073], [6.437, 2.479, 17.564], [4.428, 5.732, 19.981], [9.586, 4.777, 20.128], [6.605, 7.698, 14.68], [2.583, 7.194, 19.262], [0.65, 2.371, 16.017], [8.31, 2.487, 15.919], [4.399, 10.404, 16.324], [5.732, 2.985, 11.569], [2.389, 2.769, 17.865], [1.348, 4.024, 13.94], [5.019, 0.814, 17.999], [5.736, 3.771, 15.758], [9.749, 8.357, 17.958], [6.298, 7.128, 19.846], [1.293, 9.021, 17.608], [3.12, 7.584, 14.524], [9.781, 10.15, 16.104], [9.728, 9.761, 19.676], [10.061, 4.543, 15.897], [6.186, 9.664, 19.706], [2.945, 1.318, 16.526], [1.632, 0.757, 14.001], [4.252, 5.188, 16.496], [0.249, 6.651, 17.919]]}, "run_times": ["melt and quench of 2 cells with the learned potential PET-MAD, 64 runs (180 atoms): 3,702 to 5,894 s each on 4 vCPUs (AMD EPYC, Intel Xeon).", "r²SCAN relaxation, 128 runs (180 atoms): 91 to 1,520 s each on 16 vCPUs (AMD EPYC, Intel Xeon).", "HSE06 single point, 4 runs (180 atoms): 464 to 622 s each on 16 vCPUs (AMD EPYC)."]}